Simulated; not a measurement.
{"formula": "Hf3Mn2Pt", "space_group": "P4/mmm", "property": "Bader charges", "method": {"name": "r²SCAN, with Bader's analysis of the density", "program": "our DFT code", "known_error": "In our tests on over 100 crystals, our DFT code's and VASP's mean charges of an element differed by 0.01 e in the median, and by about 0.3 e at most, in perchlorates, where our DFT code's match a calculation with all the electrons."}, "notes": ["Sites are numbered by element in the order of the structure's list, and are given only where an element's atoms differ by 0.05 e or more.", "A Bader charge is not an oxidation state: in a salt it's usually smaller, and in an alloy it also counts how the atoms share the space.", "Our own script averages the atoms' charges, and gives any maximum of the density on a bond between two like atoms of a non-metal or metalloid to those atoms.", "Electrons between the atoms, as in an electride, count as an atom's unless the density has a maximum there.", "The values leave out spin–orbit coupling."], "values": {"mean_charges_e": {"Hf": 1.31, "Mn": -1.13, "Pt": -1.68}, "charges_of_unlike_sites_e": {"Hf1": 1.22, "Hf2": 1.36}, "mean_basin_volumes_Å3": {"Hf": 13.9, "Mn": 17.0, "Pt": 22.5}}, "structure": {"cell": {"a": 3.209, "c": 9.536}, "sites": [["Hf", "1a", 0, 0, 0], ["Hf", "2g", 0, 0, 0.3193], ["Mn", "2h", 0.5, 0.5, 0.1697], ["Pt", "1d", 0.5, 0.5, 0.5]], "relaxed_in": "r²SCAN", "starting_structure": "a calculated one from the Alexandria database"}, "ground_state": {"method": "r²SCAN", "program": "our DFT code", "energy_above_hull_meV_per_atom": 113, "magnetic_order": "none"}, "run_times": {"this_property": ["Our DFT code, r²SCAN single point with Bader charges (6 atoms, 968 k-points): 29 s on 4 vCPUs (AMD EPYC)."]}}